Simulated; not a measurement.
{"formula": "KMgF3", "space_group": "Pm-3m", "property": "the optical frequencies, with the atoms that move in each", "method": {"name": "lattice dynamics at Γ, starting from the crystal as relaxed in vdW-DF3-opt2", "program": "VASP 6.6.1", "run_in": "vdW-DF3-opt2", "as_run": ["VASP calculated the vibrations at Γ from displacements in vdW-DF3-opt2, for the relaxed crystal."], "in_general": "The harmonic frequencies at the zone centre of the primitive cell are calculated in the ground state's own method and magnetic order, for a metal or an insulator. They leave out the longitudinal shift, anharmonicity and the rest of the zone, so they can't show that a crystal is stable. Against 15 or more crystals' measurements, r²SCAN's and HSE06's highest frequency was typically 2 or 3% off, more if soft. Our DFT code gives the force constants, or VASP the forces on displaced atoms, from which our own scripts take them. The scripts impose the crystal's symmetry and the acoustic sum rule, and find the modes."}, "notes": ["VASP calculated the vibrations at Γ from displacements in vdW-DF3-opt2, for the relaxed crystal."], "structure": {"cell": {"a": 3.997}, "sites": [["K", "1a", 0, 0, 0], ["Mg", "1b", 0.5, 0.5, 0.5], ["F", "3c", 0, 0.5, 0.5]], "relaxed_in": "vdW-DF3-opt2", "starting_structure": "a measured one from the Crystallography Open Database"}, "values": {"lowest_optical_vibration_at_Γ_in_cm⁻¹": 153, "highest_vibration_at_Γ_without_the_longitudinal_shift_in_cm⁻¹": 468}, "notes_on_the_results": {"notes": ["Optical vibrations at Γ in cm⁻¹, each with the element that has the largest share of its kinetic energy: 153 (×3, 67% K), 187 (×3, 100% F), 283 (×3, 55% F), 468 (×3, 70% F). In a polar crystal these are the transverse frequencies.", "Each element's frequency in cm⁻¹, if one of its atoms moved in every primitive cell, all in step, with the other atoms held, as a root mean square over sites and directions: K 128, Mg 321 and F 282. That leaves out the forces between an atom and its own copies, the nearest 4.0 Å away, so an atom that moved alone could be far faster. The root mean square of all the frequencies at Γ, with the three acoustic ones as zero, is 267 cm⁻¹."]}, "run_times": {"this_calculation": ["VASP, vdW-DF3-opt2 forces in one displaced cell for Γ phonons, 8 runs (5 atoms, 128 k-points): 23 to 43 s each on 16 vCPUs, summing to 4.1 min."]}}